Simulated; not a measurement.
{"formula": "Bi2O3(SeO4)", "space_group": "P1", "property": "electric field gradients and quadrupole couplings", "method": {"name": "r²SCAN", "program": "dft", "known_error": "In our tests on 74 crystals, none a known magnet or with a U, 83 quadrupole couplings lay typically 10% from the measured ones, but small ones can be far off, and in four salts with nearly degenerate d orbitals Fe's Mössbauer splittings were mostly 1.6 to 3 times too large."}, "notes": ["The gradients are for atoms at rest. Vzz is the tensor's principal value of largest size. A coupling is the size of eQVzz/h, for the isotope's tabulated quadrupole moment Q (Stone, IAEA, INDC(NDS)-0833, 2021, and for Bi arXiv:2503.19488). A site's number counts its element's sites in the structure's order. The gradients are calculated with harder PAW data than usual, which can change the gradients at elements other than Bi by about a tenth.", "Spin–orbit coupling is left out, which can move the gradients at and beside Bi. In our tests it moved some heavy elements' by next to nothing, and Bi's in Bi₂Se₃ by over half.", "The gradients are those of the magnetic state, whose order, uneven filling of the orbitals or slight distortion can give a site a gradient or an asymmetry that the structure's symmetry forbids. Where it makes a site's atoms differ, the largest is given. An NQR line leaves out the hyperfine field of that order, which would split it.", "The remaining notes are on the crystal's structure and ground state.", "Where the moments lie on non-metals, the gap in r²SCAN can be far narrower than a hybrid functional's.", "r²SCAN can choose the wrong magnetic order, or give one to a crystal that really has none."], "caution": "Some of these results are doubtful; see the notes after them.", "structure": {"cell": {"a": 5.902, "b": 8.002, "c": 12.654, "alpha": 89.99, "beta": 90, "gamma": 77.17}, "sites": [["Bi", "1a", 0, 0, 0], ["Bi", "1a", 0.0547, 0.2858, 0.2572], ["Bi", "1a", 0.1538, 0.6873, 0.7573], ["Bi", "1a", 0.2127, 0.9711, 0.4995], ["Bi", "1a", 0.5076, 0.9957, 0.735], ["Bi", "1a", 0.5641, 0.3025, 0.4725], ["Bi", "1a", 0.6445, 0.6706, 0.9725], ["Bi", "1a", 0.7015, 0.9767, 0.2348], ["Se", "1a", 0.3519, 0.3005, 0.9511], ["Se", "1a", 0.4114, 0.6257, 0.2307], ["Se", "1a", 0.7993, 0.3457, 0.7308], ["Se", "1a", 0.8584, 0.6722, 0.4507], ["O", "1a", 0.0338, 0.3225, 0.6574], ["O", "1a", 0.0804, 0.6677, 0.5286], ["O", "1a", 0.1312, 0.3017, 0.0293], ["O", "1a", 0.178, 0.6491, 0.1562], ["O", "1a", 0.2267, 0.9078, 0.6715], ["O", "1a", 0.2951, 0.1791, 0.8478], ["O", "1a", 0.3074, 0.1627, 0.3751], ["O", "1a", 0.3079, 0.8096, 0.0436], ["O", "1a", 0.35, 0.4949, 0.9076], ["O", "1a", 0.3598, 0.51, 0.3308], ["O", "1a", 0.418, 0.1702, 0.2008], ["O", "1a", 0.4195, 0.8202, 0.8491], ["O", "1a", 0.4439, 0.8166, 0.2801], ["O", "1a", 0.4594, 0.1013, 0.5802], ["O", "1a", 0.5615, 0.4323, 0.666], ["O", "1a", 0.6027, 0.2213, 0.0044], ["O", "1a", 0.6091, 0.752, 0.5052], ["O", "1a", 0.6496, 0.5386, 0.1664], ["O", "1a", 0.7533, 0.8698, 0.0804], ["O", "1a", 0.7676, 0.1535, 0.7789], ["O", "1a", 0.7882, 0.1529, 0.3489], ["O", "1a", 0.7898, 0.8003, 0.7007], ["O", "1a", 0.8475, 0.4609, 0.8318], ["O", "1a", 0.8553, 0.4798, 0.4055], ["O", "1a", 0.9009, 0.8105, 0.8749], ["O", "1a", 0.9082, 0.1681, 0.5385], ["O", "1a", 0.9155, 0.795, 0.3481], ["O", "1a", 0.9811, 0.0658, 0.1714]], "relaxed_in": "r²SCAN", "starting_structure": "a calculated one from the Materials Project"}, "values": {"sites": {"Bi1": {"Vzz_1e21_V_per_m2": -25.5, "asymmetry": 0.11, "Vzz_axis": "at 57° to its shortest bond (to O)", "isotope": "209Bi", "quadrupole_coupling_size_MHz": 261, "highest_NQR_line_MHz": 43.4}, "Bi2": {"Vzz_1e21_V_per_m2": -30.5, "asymmetry": 0.99, "isotope": "209Bi", "quadrupole_coupling_size_MHz": 311, "highest_NQR_line_MHz": 47.5}, "Bi3": {"Vzz_1e21_V_per_m2": -31.3, "asymmetry": 0.96, "Vzz_axis": "at 34° to its shortest bond (to O)", "isotope": "209Bi", "quadrupole_coupling_size_MHz": 320, "highest_NQR_line_MHz": 49.1}, "Bi4": {"Vzz_1e21_V_per_m2": -25.1, "asymmetry": 0.2, "Vzz_axis": "at 57° to its shortest bond (to O)", "isotope": "209Bi", "quadrupole_coupling_size_MHz": 257, "highest_NQR_line_MHz": 42.6}, "Bi5": {"Vzz_1e21_V_per_m2": 18.9, "asymmetry": 0.35, "Vzz_axis": "at 54° to its shortest bond (to O)", "isotope": "209Bi", "quadrupole_coupling_size_MHz": 193, "highest_NQR_line_MHz": 31.8}, "Bi6": {"Vzz_1e21_V_per_m2": -29.9, "asymmetry": 0.31, "Vzz_axis": "at 29° to its shortest bond (to O)", "isotope": "209Bi", "quadrupole_coupling_size_MHz": 305, "highest_NQR_line_MHz": 50.5}, "Bi7": {"Vzz_1e21_V_per_m2": -30.0, "asymmetry": 0.33, "Vzz_axis": "at 30° to its shortest bond (to O)", "isotope": "209Bi", "quadrupole_coupling_size_MHz": 307, "highest_NQR_line_MHz": 50.7}, "Bi8": {"Vzz_1e21_V_per_m2": 19.3, "asymmetry": 0.26, "Vzz_axis": "at 55° to its shortest bond (to O)", "isotope": "209Bi", "quadrupole_coupling_size_MHz": 197, "highest_NQR_line_MHz": 32.7}, "Se1": {"Vzz_1e21_V_per_m2": 7.98, "asymmetry": 0.55}, "Se2": {"Vzz_1e21_V_per_m2": 6.88, "asymmetry": 0.35}, "Se3": {"Vzz_1e21_V_per_m2": 7.12, "asymmetry": 0.32}, "Se4": {"Vzz_1e21_V_per_m2": 8.01, "asymmetry": 0.53}, "O1": {"Vzz_1e21_V_per_m2": 15.5, "asymmetry": 0.6, "isotope": "17O", "quadrupole_coupling_size_MHz": 9.6, "highest_NQR_line_MHz": 2.71}, "O2": {"Vzz_1e21_V_per_m2": 17.5, "asymmetry": 0.14, "isotope": "17O", "quadrupole_coupling_size_MHz": 10.8, "highest_NQR_line_MHz": 3.24}, "O3": {"Vzz_1e21_V_per_m2": 17.5, "asymmetry": 0.14, "isotope": "17O", "quadrupole_coupling_size_MHz": 10.8, "highest_NQR_line_MHz": 3.23}, "O4": {"Vzz_1e21_V_per_m2": 15.4, "asymmetry": 0.65, "isotope": "17O", "quadrupole_coupling_size_MHz": 9.5, "highest_NQR_line_MHz": 2.66}, "O5": {"Vzz_1e21_V_per_m2": -9.24, "asymmetry": 0.8, "isotope": "17O", "quadrupole_coupling_size_MHz": 5.72, "highest_NQR_line_MHz": 1.56}, "O6": {"Vzz_1e21_V_per_m2": 17.2, "asymmetry": 0.41, "isotope": "17O", "quadrupole_coupling_size_MHz": 10.6, "highest_NQR_line_MHz": 3.09}, "O7": {"Vzz_1e21_V_per_m2": 7.84, "asymmetry": 0.77, "isotope": "17O", "quadrupole_coupling_size_MHz": 4.85, "highest_NQR_line_MHz": 1.33}, "O8": {"Vzz_1e21_V_per_m2": -15.2, "asymmetry": 0.94, "isotope": "17O", "quadrupole_coupling_size_MHz": 9.41, "highest_NQR_line_MHz": 2.51}, "O9": {"Vzz_1e21_V_per_m2": 17.0, "asymmetry": 0.23, "isotope": "17O", "quadrupole_coupling_size_MHz": 10.5, "highest_NQR_line_MHz": 3.12}, "O10": {"Vzz_1e21_V_per_m2": 17.3, "asymmetry": 0.05, "isotope": "17O", "quadrupole_coupling_size_MHz": 10.7, "highest_NQR_line_MHz": 3.22}, "O11": {"Vzz_1e21_V_per_m2": -17.1, "asymmetry": 0.12, "isotope": "17O", "quadrupole_coupling_size_MHz": 10.6, "highest_NQR_line_MHz": 3.17}, "O12": {"Vzz_1e21_V_per_m2": -9.96, "asymmetry": 0.94, "isotope": "17O", "quadrupole_coupling_size_MHz": 6.16, "highest_NQR_line_MHz": 1.64}, "O13": {"Vzz_1e21_V_per_m2": 17.0, "asymmetry": 0.55, "isotope": "17O", "quadrupole_coupling_size_MHz": 10.5, "highest_NQR_line_MHz": 2.99}, "O14": {"Vzz_1e21_V_per_m2": 12.7, "asymmetry": 0.84, "isotope": "17O", "quadrupole_coupling_size_MHz": 7.84, "highest_NQR_line_MHz": 2.13}, "O15": {"Vzz_1e21_V_per_m2": 17.2, "asymmetry": 0.22, "isotope": "17O", "quadrupole_coupling_size_MHz": 10.7, "highest_NQR_line_MHz": 3.17}, "O16": {"Vzz_1e21_V_per_m2": 18.1, "asymmetry": 0.11, "isotope": "17O", "quadrupole_coupling_size_MHz": 11.2, "highest_NQR_line_MHz": 3.35}, "O17": {"Vzz_1e21_V_per_m2": 18.0, "asymmetry": 0.11, "isotope": "17O", "quadrupole_coupling_size_MHz": 11.2, "highest_NQR_line_MHz": 3.34}, "O18": {"Vzz_1e21_V_per_m2": 17.3, "asymmetry": 0.22, "isotope": "17O", "quadrupole_coupling_size_MHz": 10.7, "highest_NQR_line_MHz": 3.18}, "O19": {"Vzz_1e21_V_per_m2": 12.7, "asymmetry": 0.82, "isotope": "17O", "quadrupole_coupling_size_MHz": 7.84, "highest_NQR_line_MHz": 2.14}, "O20": {"Vzz_1e21_V_per_m2": 16.9, "asymmetry": 0.55, "isotope": "17O", "quadrupole_coupling_size_MHz": 10.5, "highest_NQR_line_MHz": 2.99}, "O21": {"Vzz_1e21_V_per_m2": -9.77, "asymmetry": 0.96, "isotope": "17O", "quadrupole_coupling_size_MHz": 6.05, "highest_NQR_line_MHz": 1.61}, "O22": {"Vzz_1e21_V_per_m2": -17.2, "asymmetry": 0.15, "isotope": "17O", "quadrupole_coupling_size_MHz": 10.6, "highest_NQR_line_MHz": 3.18}, "O23": {"Vzz_1e21_V_per_m2": 17.4, "asymmetry": 0.05, "isotope": "17O", "quadrupole_coupling_size_MHz": 10.8, "highest_NQR_line_MHz": 3.22}, "O24": {"Vzz_1e21_V_per_m2": 16.9, "asymmetry": 0.23, "isotope": "17O", "quadrupole_coupling_size_MHz": 10.5, "highest_NQR_line_MHz": 3.11}, "O25": {"Vzz_1e21_V_per_m2": 7.73, "asymmetry": 0.82, "isotope": "17O", "quadrupole_coupling_size_MHz": 4.79, "highest_NQR_line_MHz": 1.3}, "O26": {"Vzz_1e21_V_per_m2": -15.2, "asymmetry": 0.94, "isotope": "17O", "quadrupole_coupling_size_MHz": 9.41, "highest_NQR_line_MHz": 2.51}, "O27": {"Vzz_1e21_V_per_m2": 17.1, "asymmetry": 0.42, "isotope": "17O", "quadrupole_coupling_size_MHz": 10.6, "highest_NQR_line_MHz": 3.08}, "O28": {"Vzz_1e21_V_per_m2": -9.28, "asymmetry": 0.78, "isotope": "17O", "quadrupole_coupling_size_MHz": 5.74, "highest_NQR_line_MHz": 1.57}}}, "ground_state": {"method": "r²SCAN", "program": "dft", "energy_above_hull_meV_per_atom": 201, "magnetic_order": "ferrimagnetic", "kind_of_order_is_decided_in_this_method": false}, "notes_on_the_results": {"notes": ["By Löwdin's projections, Bi2's p orbital along the axis of Vzz holds 0.57 electrons, and the two across it 0.48 each on average; Bi3's p orbital along the axis of Vzz holds 0.58 electrons, and the two across it 0.48 each on average; Bi7's p orbital along the axis of Vzz holds 0.55 electrons, and the two across it 0.49 each on average. These counts move charge from anions to cations, so they compare only between sites with like neighbours, and to about 0.03 electron. In our tests an imbalance of under 0.2 electron followed the gradient poorly.", "Where the asymmetry is near 1, Vzz's sign and axis say little.", "The remaining notes are on the crystal's structure and ground state.", "The crystal's structure is within 0.1 Å of space group P2_1.", "The crystal's relaxation began in space group P2_1/c with 40 atoms in the primitive cell, and didn't keep that symmetry.", "Started from a learned potential's guess instead, DFT relaxes the crystal into another form, with space group P2_1/c and 14.99 Å³ per atom, which is 108 meV per atom lower.", "Another structure of this formula, one from the Materials Project in space group P2_1/c, lies 117 meV per atom below the crystal.", "The magnetic order is undecided, since a start with parallel spins from this structure ends lower.", "Against the structure on which the magnetic orders were first compared, the lowest one's relaxation shifts atoms by up to 0.54 Å.", "Relaxed from the crystal's structure, a start with parallel spins ends as low or lower, so the magnetic order is in doubt."]}, "run_times": {"this_property": ["r²SCAN single point with electric field gradients (40 atoms, 80 k-points, spin-polarised, 800 eV cutoff): 11 min on 16 vCPUs (AMD EPYC).", "r²SCAN single point (40 atoms, 80 k-points, spin-polarised): 4.7 min on 16 vCPUs (AMD EPYC).", "Together these used 4.1 vCPU-hours."]}}